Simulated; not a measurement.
{"formula": "KLiTiO3", "space_group": "Cmcm", "property": "Bader charges", "method": {"name": "r²SCAN, with Bader's analysis of the density", "program": "our DFT code", "known_error": "In our tests on over 100 crystals, our DFT code's and VASP's mean charges of an element differed by 0.01 e in the median, and by about 0.3 e at most, in perchlorates, where our DFT code's match a calculation with all the electrons."}, "notes": ["Sites are numbered by element in the order of the structure's list, and are given only where an element's atoms differ by 0.05 e or more.", "A Bader charge is not an oxidation state: in a salt it's usually smaller, and in an alloy it also counts how the atoms share the space.", "Our own script averages the atoms' charges, and gives any maximum of the density on a bond between two like atoms of a non-metal or metalloid to those atoms.", "The remaining notes are on the crystal's structure and ground state.", "In a wide-gap oxide of Ti, V, Nb, Ta, Mo or W, the gap in r²SCAN is typically 0 to 15% below the measured edge of absorption, by our tests."], "structure": {"cell": {"a": 5.492, "b": 10.126, "c": 5.398}, "sites": [["K", "4c", 0, 0.2296, 0.25], ["Li", "4c", 0, 0.9298, 0.25], ["Ti", "4c", 0, 0.5576, 0.25], ["O", "4c", 0, 0.7308, 0.25], ["O", "8e", 0.2675, 0, 0]], "relaxed_in": "r²SCAN", "starting_structure": "a calculated one, made by putting other elements into a structure from the Materials Project or the Crystallography Open Database and relaxing it with the learned potential PET-OMat"}, "values": {"mean_charges_e": {"K": 0.83, "Li": 0.91, "Ti": 2.21, "O": -1.32}, "charges_of_unlike_sites_e": {"O1": -1.25, "O2": -1.35}, "mean_basin_volumes_Å3": {"K": 17.5, "Li": 3.2, "Ti": 7.5, "O": 15.6}}, "ground_state": {"method": "r²SCAN", "program": "our DFT code", "energy_above_hull_meV_per_atom": 2, "magnetic_order": "none"}, "run_times": {"this_property": ["Our DFT code, r²SCAN single point with Bader charges (12 atoms, 256 k-points): 17 s on 4 vCPUs (Intel Xeon)."]}}